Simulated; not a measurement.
{"material": "amorphous SiO₂/largely crystalline HfO₂ with an oxide layer of 50% Ta and 50% Y", "family": "dipole layers between amorphous silica and largely crystalline hafnia", "design": {"dopant": "Y", "codopant": "Ta", "share": 50}, "added_cations_1e14_per_cm2": {"Ta": 3.63, "Y": 3.63}, "method": "Learned potentials made this structure. NEP89 quenched the two films, and PET-MAD relaxed them, and then, with every mass set to 25 u, melted the middle of the stack at 5000 K, held it at 3200 K for 4.5 ps, cooled it to 1400 K in 9 ps and then to 100 K, and relaxed it. r²SCAN at 500 eV (PAW, Γ point, dipole correction) then relaxed it for up to 12 steps, towards 0.12 eV/Å. Atoms tagged 0 stayed where the potentials put them, and those tagged 2 moved as one body. The undoped stacks' and crystalline oxides' values were calculated beforehand in the DFT code, with the same PAW files. A threshold shift is the vacuum step of a blank, which is the same stack with a layer of HfO₂, less this stack's.", "check_against_measurements": "This method missed its check: for six elements, differences between mean shifts were 0.32 V off, where 0.25 was allowed and predicting no change gives 0.44. That supports a large change's direction, and not its size. The other quantities are unchecked. Measured with Y alone, in other stacks: −0.14 V for 0.1 nm of its oxide, and −0.22 V for 0.7 nm (Zheng et al., IEEE Transactions on Electron Devices, 2022).", "limits": "There is no silicon channel, gate metal or fixed charge, and the layer was put at the interface by hand. The potentials have no explicit long-range electrostatics. PET-MAD's energies favour large dipoles more than r²SCAN's do, so it probably exaggerates differences between layers. The slab's free faces can set its gap. The melt's height is fixed by an assumed volume for each oxide, which the added thickness mostly repeats.", "note": "This is one small glass. Its step scatters from glass to glass by 0.6 to 1.2 V, depending on the layer, so only the mean of many is a prediction. A state's shares are as the DFT code divides it among the atoms, and another division would give other shares.", "zero_of_the_shifts": "The blank only adds HfO₂ to HfO₂, which should shift nothing, yet its vacuum step lies 0.26 ± 0.05 V from that of the stack with no layer, for an unknown cause. So the zero of these shifts is unsure by about that much, and those from the blank were mostly more negative than the measured ones. This layer's mean shift is negative from the blank and positive from the stack with no layer, so the calculation doesn't show which way it moves a threshold.", "threshold_shift_of_all_cells_V": {"mean": -0.255, "standard_error": 0.076, "cells": 125, "mean_from_the_stack_with_no_layer": 0.014}, "r2SCAN": {"vacuum_step_hafnia_less_silica_eV": -0.695, "slab_gap_eV": 3.951, "highest_filled_state_shares": {"Si": 0.0, "O": 0.95, "Hf": 0.04, "Y": 0.01, "Ta": 0.0}, "lowest_empty_state_shares": {"Si": 0.0, "O": 0.37, "Hf": 0.04, "Y": 0.01, "Ta": 0.58}, "threshold_shift_V": -0.845, "largest_force_left_eV_per_angstrom": 0.37, "dopants": {"Ta": {"effective_coordination_number": 4.55, "oxygen_bond_angstrom": 1.897, "share_of_its_oxygens_on_Si": 0.35, "share_of_its_oxygens_on_Hf": 0.41}, "Y": {"effective_coordination_number": 5.49, "oxygen_bond_angstrom": 2.255, "share_of_its_oxygens_on_Si": 0.21, "share_of_its_oxygens_on_Hf": 0.63}}, "Si_O_Si_bridges": 43, "oxygens_on_one_Si": 10, "O_O_bonds": 0}, "structure_from_the_learned_potentials": {"cell_angstrom": [10.5, 10.5, 30.0], "elements": "Si O Si O O O O Si Si Si O Si Si O O O O O Si O O O Si Si O O Si O O Si Si O Si O O O O O Si O O Si O O O O O Si Si O O O O Si Si O O O O O O Si Si O O O O Si O Si O O O Hf Hf O Hf Hf O Hf Hf O O O O O O O O O Hf Hf Hf O O O O O O O Hf Hf Hf Hf O O O O Hf O O O Hf O O Hf O O O O O Hf O O O O O Hf O O O O Hf O Hf Hf Hf Hf O O O O O Hf O O O O O Y O Y Ta O O O O O Ta O Ta Y Y O O O Ta O", "tags": "111110010000110110011101010101100001001110000101001011000001110010111011222111211211211111222111121211121212111112122212112122121112111112111221111111111111111111111111", "positions_angstrom": [[6.281, 6.966, 9.643], [8.442, 9.201, 11.761], [1.884, 4.393, 10.694], [2.26, 3.086, 11.614], [7.291, 0.379, 10.012], [4.228, 0.771, 6.135], [3.615, 0.023, 8.489], [10.287, 6.476, 10.288], [8.544, 1.323, 6.251], [1.654, 8.799, 6.755], [7.317, 7.693, 6.232], [6.32, 3.353, 6.287], [7.645, 5.907, 11.886], [6.756, 2.879, 10.559], [10.498, 6.438, 8.676], [6.311, 6.065, 10.982], [8.803, 6.109, 10.778], [3.289, 8.769, 6.586], [4.272, 9.977, 7.104], [6.616, 8.463, 10.058], [3.301, 2.783, 14.267], [3.8, 1.337, 17.806], [1.027, 1.058, 5.966], [5.626, 2.963, 9.356], [3.034, 5.487, 8.152], [4.324, 2.186, 10.033], [7.544, 6.204, 6.874], [0.121, 7.984, 10.747], [8.376, 9.32, 8.115], [4.852, 3.299, 14.344], [7.01, 2.927, 12.181], [3.107, 3.1, 7.261], [0.102, 6.146, 7.096], [7.594, 2.522, 5.702], [7.888, 10.376, 5.835], [0.027, 2.95, 13.455], [9.104, 5.886, 6.567], [1.35, 9.315, 8.297], [3.064, 1.76, 10.996], [9.842, 10.438, 10.013], [0.672, 5.363, 11.086], [2.081, 4.222, 7.796], [1.308, 1.248, 7.572], [0.946, 4.78, 6.789], [2.177, 1.953, 5.188], [1.954, 5.38, 13.802], [8.712, 1.345, 7.895], [7.079, 9.628, 11.033], [7.343, 9.203, 6.835], [6.665, 4.953, 6.294], [5.609, 2.711, 12.993], [1.139, 9.95, 5.708], [3.466, 0.843, 12.272], [4.043, 5.6, 9.364], [8.544, 0.18, 9.019], [5.803, 9.532, 7.227], [6.145, 2.661, 7.765], [0.892, 7.412, 6.446], [7.179, 6.339, 8.453], [7.636, 6.838, 13.161], [1.513, 3.748, 9.241], [9.199, 2.207, 14.095], [2.012, 0.276, 8.683], [4.918, 3.121, 5.45], [3.217, 5.321, 10.723], [10.025, 1.533, 5.606], [1.956, 0.908, 10.16], [9.98, 9.371, 11.268], [5.185, 4.492, 9.186], [3.613, 2.255, 5.961], [4.72, 7.042, 9.23], [6.024, 10.063, 12.149], [1.974, 9.676, 22.963], [8.98, 8.005, 24.094], [0.241, 5.568, 22.485], [0.176, 6.526, 20.596], [8.981, 2.685, 21.83], [7.442, 5.746, 18.532], [8.99, 4.578, 22.991], [5.476, 2.507, 17.654], [5.482, 7.882, 20.296], [7.231, 6.76, 24.221], [3.83, 8.478, 13.135], [7.201, 1.092, 21.667], [5.479, 1.612, 23.668], [1.831, 4.705, 18.822], [1.844, 9.863, 19.003], [1.727, 8.725, 14.991], [8.894, 1.922, 19.893], [9.24, 4.653, 18.565], [3.722, 0.277, 23.5], [7.223, 0.276, 23.512], [5.478, 8.013, 24.087], [3.78, 9.025, 20.669], [3.741, 3.651, 21.453], [8.951, 7.352, 18.74], [9.787, 0.76, 14.643], [3.733, 9.199, 24.804], [9.014, 9.948, 19.291], [8.981, 1.608, 23.684], [0.177, 0.62, 19.656], [0.27, 5.875, 18.697], [3.581, 5.833, 18.431], [3.741, 5.571, 22.484], [3.853, 6.318, 20.486], [1.98, 1.612, 23.666], [7.192, 6.3, 20.5], [1.97, 7.106, 22.287], [1.838, 8.49, 17.155], [3.768, 1.061, 21.653], [3.639, 9.19, 17.089], [5.451, 1.817, 19.836], [1.981, 2.684, 21.852], [5.491, 4.585, 22.98], [5.526, 9.738, 18.954], [0.22, 0.274, 23.511], [5.472, 7.105, 22.281], [3.731, 6.758, 24.224], [2.064, 1.815, 19.932], [0.226, 9.194, 24.812], [7.124, 1.29, 17.806], [5.512, 9.066, 16.614], [7.22, 9.198, 24.812], [10.48, 9.499, 16.676], [1.99, 4.582, 22.982], [0.231, 6.754, 24.23], [7.22, 3.665, 21.442], [7.246, 5.569, 22.483], [0.24, 3.719, 21.404], [5.504, 7.472, 15.452], [1.221, 3.656, 16.01], [5.48, 9.678, 22.952], [7.222, 0.407, 19.666], [7.528, 9.122, 16.988], [3.763, 0.389, 19.615], [9.007, 8.225, 20.558], [5.481, 2.649, 21.842], [1.977, 8.008, 24.092], [5.539, 6.859, 18.469], [1.989, 7.298, 18.86], [0.214, 1.208, 21.689], [8.984, 7.102, 22.286], [8.974, 9.672, 22.966], [1.946, 8.226, 20.594], [7.154, 8.984, 20.75], [5.158, 10.286, 14.995], [5.527, 2.714, 15.666], [4.911, 4.934, 14.349], [8.597, 3.043, 15.318], [2.123, 2.766, 17.858], [9.26, 8.231, 14.826], [8.82, 2.691, 17.528], [0.062, 9.512, 14.55], [2.973, 6.646, 16.682], [0.292, 9.711, 12.634], [8.144, 1.942, 12.825], [0.246, 9.184, 20.914], [0.216, 1.67, 17.944], [9.056, 8.098, 16.812], [7.983, 6.417, 16.618], [1.606, 3.661, 14.25], [6.892, 5.847, 14.841], [3.468, 6.791, 14.595], [4.123, 4.037, 17.883], [6.837, 4.007, 17.928], [0.252, 6.966, 16.995], [4.541, 10.107, 13.255], [7.576, 4.413, 12.563]]}, "structure_after_r2SCAN": {"cell_angstrom": [10.5, 10.5, 30.0], "elements": "Si O Si O O O O Si Si Si O Si Si O O O O O Si O O O Si Si O O Si O O Si Si O Si O O O O O Si O O Si O O O O O Si Si O O O O Si Si O O O O O O Si Si O O O O Si O Si O O O Hf Hf O Hf Hf O Hf Hf O O O O O O O O O Hf Hf Hf O O O O O O O Hf Hf Hf Hf O O O O Hf O O O Hf O O Hf O O O O O Hf O O O O O Hf O O O O Hf O Hf Hf Hf Hf O O O O O Hf O O O O O Y O Y Ta O O O O O Ta O Ta Y Y O O O Ta O", "tags": "111110010000110110011101010101100001001110000101001011000001110010111011222111211211211111222111121211121212111112122212112122121112111112111221111111111111111111111111", "positions_angstrom": [[6.313, 6.985, 9.666], [8.486, 9.288, 11.784], [1.897, 4.441, 10.67], [2.278, 3.138, 11.612], [7.301, 0.383, 10.017], [4.228, 0.771, 6.135], [3.615, 0.023, 8.489], [10.296, 6.533, 10.287], [8.544, 1.323, 6.251], [1.654, 8.799, 6.755], [7.317, 7.693, 6.232], [6.32, 3.353, 6.287], [7.695, 5.909, 11.902], [6.813, 2.865, 10.398], [10.498, 6.438, 8.676], [6.332, 6.138, 11.042], [8.809, 6.155, 10.75], [3.289, 8.769, 6.586], [4.272, 9.977, 7.104], [6.692, 8.471, 10.069], [3.335, 2.875, 14.216], [4.019, 1.677, 17.425], [1.027, 1.058, 5.966], [5.607, 2.987, 9.311], [3.034, 5.487, 8.152], [4.303, 2.239, 10.005], [7.544, 6.204, 6.874], [0.131, 8.036, 10.769], [8.376, 9.32, 8.115], [4.912, 3.285, 14.071], [7.024, 2.894, 12.005], [3.107, 3.1, 7.261], [0.102, 6.146, 7.096], [7.594, 2.522, 5.702], [7.888, 10.376, 5.835], [0.01, 3.317, 13.085], [9.104, 5.886, 6.567], [1.35, 9.315, 8.297], [3.062, 1.79, 10.979], [9.868, 10.471, 9.949], [0.705, 5.428, 11.059], [2.081, 4.222, 7.796], [1.308, 1.248, 7.572], [0.946, 4.78, 6.789], [2.177, 1.953, 5.188], [2.103, 5.477, 13.577], [8.712, 1.345, 7.895], [7.091, 9.65, 11.064], [7.343, 9.203, 6.835], [6.665, 4.953, 6.294], [5.59, 2.616, 12.73], [1.139, 9.95, 5.708], [3.43, 0.871, 12.245], [4.064, 5.635, 9.344], [8.544, 0.18, 9.019], [5.803, 9.532, 7.227], [6.145, 2.661, 7.765], [0.892, 7.412, 6.446], [7.179, 6.339, 8.453], [7.818, 6.675, 13.263], [1.523, 3.754, 9.242], [9.261, 2.547, 13.81], [2.012, 0.276, 8.683], [4.918, 3.121, 5.45], [3.246, 5.34, 10.701], [10.025, 1.533, 5.606], [1.951, 0.959, 10.132], [10.009, 9.457, 11.232], [5.208, 4.53, 9.165], [3.613, 2.255, 5.961], [4.751, 7.071, 9.239], [5.975, 10.073, 12.121], [2.19, 9.996, 22.583], [9.196, 8.324, 23.713], [0.457, 5.888, 22.105], [0.4, 6.872, 20.212], [9.203, 3.03, 21.478], [7.7, 6.085, 18.158], [9.206, 4.898, 22.611], [5.704, 2.828, 17.366], [5.71, 8.256, 19.979], [7.447, 7.079, 23.841], [3.846, 8.338, 12.805], [7.423, 1.449, 21.299], [5.694, 1.932, 23.288], [2.038, 5.055, 18.356], [2.006, 10.195, 18.666], [2.111, 9.581, 14.752], [9.146, 2.296, 19.527], [9.436, 4.978, 18.233], [3.937, 0.597, 23.12], [7.438, 0.596, 23.132], [5.694, 8.333, 23.707], [3.953, 9.303, 20.3], [3.952, 3.975, 21.084], [9.174, 7.68, 18.34], [10.016, 1.26, 14.525], [3.949, 9.519, 24.423], [9.21, 10.291, 18.961], [9.197, 1.928, 23.304], [0.383, 0.957, 19.315], [0.472, 6.231, 18.304], [3.766, 6.178, 18.066], [3.957, 5.891, 22.104], [4.112, 6.599, 20.072], [2.196, 1.932, 23.286], [7.393, 6.618, 20.108], [2.185, 7.426, 21.907], [2.113, 8.877, 16.819], [3.99, 1.353, 21.254], [3.951, 9.446, 17.207], [5.668, 2.218, 19.452], [2.198, 3.002, 21.474], [5.707, 4.905, 22.6], [5.804, 10.119, 18.782], [0.436, 0.594, 23.13], [5.687, 7.425, 21.901], [3.946, 7.077, 23.844], [2.269, 2.165, 19.543], [0.442, 9.514, 24.432], [7.4, 1.691, 17.502], [5.693, 8.842, 16.431], [7.436, 9.517, 24.432], [10.657, 9.791, 16.404], [2.206, 4.902, 22.602], [0.447, 7.074, 23.85], [7.436, 4.002, 21.059], [7.462, 5.889, 22.103], [0.461, 4.061, 21.021], [5.726, 7.247, 15.292], [1.129, 3.88, 15.708], [5.695, 9.997, 22.571], [7.463, 0.763, 19.336], [7.657, 9.286, 16.594], [3.971, 0.633, 19.173], [9.222, 8.549, 20.175], [5.688, 2.977, 21.47], [2.193, 8.328, 23.712], [5.791, 7.319, 18.069], [2.165, 7.62, 18.492], [0.43, 1.558, 21.328], [9.199, 7.421, 21.905], [9.19, 9.992, 22.586], [2.103, 8.551, 20.234], [7.4, 9.296, 20.471], [5.141, 10.057, 14.845], [5.761, 2.853, 15.349], [5.069, 4.894, 13.942], [8.624, 3.478, 14.965], [2.33, 3.076, 17.472], [9.576, 8.645, 14.422], [9.11, 3.015, 17.193], [0.327, 10.047, 14.368], [3.208, 7.083, 16.292], [0.42, 10.039, 12.438], [8.199, 1.974, 12.676], [0.436, 9.537, 20.589], [0.448, 1.948, 17.579], [9.247, 8.33, 16.303], [8.301, 6.633, 16.221], [1.644, 3.796, 13.974], [7.133, 5.371, 14.841], [3.847, 6.698, 14.243], [4.358, 4.409, 17.461], [7.039, 4.442, 17.31], [0.494, 7.296, 16.579], [4.423, 9.998, 13.161], [7.581, 4.358, 12.417]]}, "run_times": ["melt and quench of 2 cells with the learned potential PET-MAD, 64 runs (168 atoms): 2,266 to 6,217 s each on 4 vCPUs (AMD EPYC, Intel Xeon).", "r²SCAN relaxation, 128 runs (168 atoms): 132 to 744 s each on 16 vCPUs (AMD EPYC, Intel Xeon).", "HSE06 single point, 4 runs (168 atoms): 416 to 631 s each on 16 vCPUs (AMD EPYC)."]}